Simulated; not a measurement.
{"step": "Mo((CH3)3CN)2(N(CH3)2)2* → Mo((CH3)3CN)2(N(CH3)2)* + N(CH3)2*", "covered_by": "(CH3)3CN*, 2 in the cell, or 1.1 a nm²", "face": "Mo(110)", "about": "Part of a network of reactions for the thermal atomic layer deposition of Mo on itself. The slab was cut from the crystal at rev-vdW-DF2's lattice (a = 3.149 Å), and is 6.7 Å thick, with its lowest 50% of atoms held. In rev-vdW-DF2's tests of this slab with Cl, CO and an adatom, a finer k-mesh than the energies' moved an energy of adsorption by up to 0.03 eV (1.5%), a wider cell (where the site was the same) by 0.02 eV (0.8%), and more held layers by 0.02 eV (0.9%), where the percentages are of those energies' mean size. ", "method": "Plane-wave PAW DFT in our DFT code. rev-vdW-DF2 made the structures and vibrations, from starts that learned potentials proposed, and r²SCAN+rVV10, optB88-vdW and RPBE are single points on those structures. optB88-vdW is close kin to rev-vdW-DF2, so their agreement shows little. RPBE has no dispersion, so it binds large fragments too weakly, to the slab and to each other. A star marks what is adsorbed. Energies are electronic, with no zero-point energy unless they say so. PET-MAD ran with D3 dispersion. The slab is Mo100, with its lowest 50 atoms held, in a cell of 1.75 nm² by 25 Å, with a dipole correction. Its k-mesh is 2×2 shifted for structures and 3×3 for energies, which are extrapolated from a Gaussian smearing of 0.2 eV. Each energy had a search for lower electronic states. rev-vdW-DF2's also tested for a magnet, and the other methods have spin only where it found one. In a bond or a structure the slab's atoms are marked (s) and the layer's (l), and z is from the slab's highest atom under the layer alone. Atoms count as bonded within 1.22 times the sum of their covalent radii plus 0.1 Å, and hollows of different stacking aren't told apart. Wavenumbers are with the slab held still, so by the reduced mass the stretch of a bond to one of its atoms is too low, by up to about half where that atom is much the lighter. The layer is held still too, so the stretch of a heavy atom's bond to one of its light atoms can be several times too low. The layer's copies are spectators, and whatever the equation names is added to them. Every structure has that same count, which stay whole on the slab but are arranged anew, and its energy is taken against the layer alone, as its own search arranged it, which needn't be the lowest way. What is added can squeeze the spectators into the rest of a small cell, which can cost more than on a wide face at this coverage. Only a metal atom that is added, bare or in a complex, may bond to spectators, and not if one of its ligands is their like. Any other bond to one counts as another species, and so as another step. Whether such a layer would form, or last at a process's temperature, isn't tested here. Each reactant and product is at its lowest found, in a cell of its own with the whole layer. But Mo((CH3)3CN)2(N(CH3)2)2* was sought by landing the free molecule, so a lower form may lie behind a barrier. A path may pass through such a form, and the values still count from the given one.", "the_layer_alone_in_rev-vdW-DF2": {"copies_by_their_bonds": {"N to 3 Mo": 2}}, "search": "The learned potential PET-MAD began 18 scans and 40 guesses with the bonds half made, tried tops in 96 further arrangements of the spectators, and refined the lowest. DFT tried 1 of its lowest paths, and a lower one may exist. Moves between sites, of the spectators too, are taken to be faster than the step.", "known_errors": ["Against 15 barriers of small molecules on Ru, Rh, Ir and NiAl, derived from measurements (three are those of functionals that match molecular beams, one of them RPBE), the mean absolute error was 0.41 eV (46% of the mean size) in rev-vdW-DF2, 0.50 (55%) in r²SCAN+rVV10, 0.35 (39%) in optB88-vdW and 0.16 (18%) in RPBE. On average rev-vdW-DF2 put the 7 from the gas 0.56 eV (77%) too low, the 5 splittings on the surface 0.29 eV (31%) too low and the 3 recombinations 0.28 eV (22%) too high. In rev-vdW-DF2, 29 differences between them of over 0.2 eV (0.87 on average) were 58% off, and 86% had the right sign. So rev-vdW-DF2 missed our pass mark (0.2 eV and 25%, with differences under 50% off and 85% right in sign). RPBE met it. Trends between faces are barely tested. No measured case had a halogen, a precursor or a large ligand, or was on Mo or a silicide.", "In all 26 whole reactions that were checked against tabulated enthalpies (of metal halides, carbonyls and RuO₄), all four methods put the way from the gaseous precursor to the film too far uphill, by a mean 1.6 to 1.9 eV a molecule (47% to 57% of the mean size). Their spread doesn't show this error, and how it's shared among the steps is unknown.", "That check is of clean faces. Among spectators only two values were checked, water's binding among O on Ru and CO's barrier to burning among O on Rh (with 0.44 of a layer, against the measured 0.5), and the mean absolute error was 0.18 eV (20% of the mean size) in rev-vdW-DF2, 0.33 (37%) in r²SCAN+rVV10, 0.18 (21%) in optB88-vdW and 0.27 (30%) in RPBE. These are too few for a pass.", "A lower arrangement may exist. A fragment that is no step's reactant has seldom had such a start.", "Of 161 random states and tops on covered faces, a search twice as long from another seed found one lower by over 0.1 eV for 29 (18%), by 1.12 eV at most, and only a higher one for 25. It found one for 1 of the 2 that had none.", "In 14 random cases with no spin in the narrower cells, VASP's r²SCAN+rVV10 gave the saddles' heights over their two ends within 0.008 eV of this program's on average (1.0% of their mean size), and 0.04 eV at worst."], "outcome": "On the lowest proposed path DFT found no saddle, and its start relaxed straight to the products. The top is no stationary point: DFT relaxed it with its reacting coordinates held where PET-MAD's path was highest, and with springs on any other bond within the adsorbate that was about to part.", "top_above_the_reactants_eV": {"covered": {"rev-vdW-DF2": 0.4, "r²SCAN+rVV10": 0.44, "optB88-vdW": 0.37, "RPBE": 0.18, "range": "0.26 eV, 75% of their mean size (0.07 eV without RPBE)"}, "clean": {"rev-vdW-DF2": 0.71, "r²SCAN+rVV10": 0.74, "optB88-vdW": 0.68, "RPBE": 0.64}}, "top_above_the_free_molecule_eV": {"covered": {"rev-vdW-DF2": -3.86, "r²SCAN+rVV10": -4.41, "optB88-vdW": -3.97, "RPBE": 0.75, "range": "5.16 eV, 159% of their mean size (0.55 eV without RPBE)", "signs": "differ, but only by RPBE's"}, "clean": {"rev-vdW-DF2": -3.97, "r²SCAN+rVV10": -4.54, "optB88-vdW": -4.01, "RPBE": 0.21}}, "entrance": "PET-MAD pressed the molecule through the layer onto the slab and lifted it off in several ways, and DFT relaxed only the highest point of the lowest one or two, with the height of its centre held and springs that keep its bonds from stretching far, which can raise it. A point whose layer then moved by over 0.8 Å is passed over, so the easiest way in may be lower. It lay 6.7 Å from the slab, and at -0.13 eV against the free molecule in rev-vdW-DF2. So no clear barrier over the gas was seen, but the potential may hide one further in.", "rates": {"about": "By transition-state theory, at kT/h over the highest in free energy of the top and the two sides, with no tunnelling, diffusion or count of equivalent paths. Where two fragments meet, a constant is per site, and is to be multiplied by both coverages. The adsorbate's atoms vibrate harmonically on a rigid slab, with imaginary modes and those under 50 cm⁻¹ raised to that, which understates the entropy of what is loosely bound. They leave out the layer's own vibrations and the entropy of its arrangements. The products apart have no energy here, so no rise to them is counted.", "°C": [200, 300, 400], "forward": {"rev-vdW-DF2_zero_point_change_to_the_top_eV": -0.07, "rev-vdW-DF2_prefactor_over_the_top_at_300_°C_per_s": "4.3e+13", "log10_rate_constant_per_s": {"rev-vdW-DF2": [10.1, 10.7, 11.2], "r²SCAN+rVV10": [9.6, 10.3, 10.9], "optB88-vdW": [10.3, 11.0, 11.4], "RPBE": [12.4, 12.7, 12.9], "range": [2.8, 2.4, 2.0], "range_without_RPBE": [0.7, 0.7, 0.5]}}, "from_the_gas": {"about": "Of an ideal gas that is trapped at every collision, and then either leaves or takes this step, on 15 sites a nm². It assumes a free way to where the path begins, which may be a ready hole in the layer, so the real chance may be orders of magnitude lower.", "collisions_per_site_and_s_at_10_Pa": [4500.0, 4100.0, 3700.0], "log10_chance_per_collision_if_the_way_in_is_free": {"rev-vdW-DF2": [0.0, 0.0, 0.0], "r²SCAN+rVV10": [0.0, 0.0, 0.0], "optB88-vdW": [0.0, 0.0, 0.0], "RPBE": [-18.0, -16.8, -15.8], "range": [18.0, 16.8, 15.8], "range_without_RPBE": [0.0, 0.0, 0.0]}}}, "in_rev-vdW-DF2": {"apart": {"Mo((CH3)3CN)2(N(CH3)2)2*": "Mo to 4 Mo; N to 1 Mo (×4)"}, "along_the_path": {"top": {"eV_against_the_top_on_the_structures_mesh": 0.0, "parting_Mo1–N34_Å": 2.99, "bonded": "Mo to 4 Mo; H to 1 Mo (×2); N to 2 Mo (×2); N to 1 Mo"}, "after": {"eV_against_the_top_on_the_structures_mesh": -0.61, "parting_Mo1–N34_Å": 4.76, "bonded": "Mo to 4 Mo; N to 2 Mo (×3); H to 1 Mo"}}, "at_the_top": {"bonds_to_the_slab_Å": {"Mo1–Mo(s)": [2.47, 2.81, 3.1, 3.12], "H10–Mo(s)": [2.15], "N15–Mo(s)": [2.13, 2.31], "H27–Mo(s)": [2.13], "N29–Mo(s)": [2.08, 2.42], "N34–Mo(s)": [2.12]}, "own_bonds_Å": {"C2–C6": 1.53, "C6–C7": 1.52, "C6–C11": 1.54, "Mo1–N15": 2.0, "C6–N15": 1.51, "C16–C20": 1.53, "C20–C21": 1.54, "C20–C25": 1.53, "Mo1–N29": 2.01, "C20–N29": 1.5, "C30–N34": 1.46, "N34–C35": 1.46, "Mo1–N43": 2.02, "C39–N43": 1.45, "N43–C44": 1.45}, "bader_charge_e": -1.69, "bader_charges_e": {"Mo1": 1.25, "C2": 0.0, "C6": 0.34, "C7": -0.07, "C11": 0.01, "N15": -1.17, "C16": 0.0, "C20": 0.34, "C21": 0.0, "C25": -0.04, "N29": -1.19, "C30": 0.32, "N34": -1.07, "C35": 0.32, "C39": 0.33, "N43": -1.07, "C44": 0.31}, "work_function_eV": {"the_layer_alone": 4.17, "with_it": 3.29}, "wavenumbers_cm-1": "58i 46 65 70 75 85 100 120 122 128 135 144 153 161 180 197 203 209 213 219 225 232 239 245 252 267 275 278 290 296 312 316 332 345 360 367 371 379 393 407 425 484 488 495 510 518 521 576 599 765 770 867 869 873 887 893 900 905 907 914 931 971 983 1001 1005 1014 1020 1052 1053 1082 1096 1121 1124 1127 1133 1165 1177 1182 1196 1200 1207 1281 1285 1326 1333 1349 1352 1356 1360 1372 1375 1378 1391 1392 1392 1394 1405 1409 1415 1418 1421 1422 1427 1430 1436 1443 1445 1460 1461 1485 1486 2538 2597 2781 2798 2805 2836 2844 2845 2858 2860 2861 2875 2892 2894 2920 2926 2946 2948 2955 2956 2972 2978 3006 3016 3021 3030 3034 3043 3060 3077", "to_the_nearest_spectators_Å": ["H38–H(l) 1.98", "H46–H(l) 2.28"], "structure_Å": "Mo1 0.00 0.00 2.10; C2 -3.65 0.94 3.26; H3 -4.11 1.33 2.33; H4 -2.93 1.70 3.60; H5 -4.44 0.83 4.02; C6 -2.96 -0.40 3.00; C7 -4.01 -1.45 2.64; H8 -3.55 -2.41 2.34; H9 -4.70 -1.66 3.48; H10 -4.71 -1.05 1.84; C11 -2.33 -0.84 4.33; H12 -3.11 -0.84 5.11; H13 -1.92 -1.85 4.28; H14 -1.55 -0.14 4.64; N15 -1.97 -0.26 1.88; C16 -0.55 -3.81 3.06; H17 -0.60 -4.54 2.22; H18 -0.52 -4.41 3.98; H19 -1.48 -3.23 3.03; C20 0.69 -2.91 2.95; C21 0.93 -2.18 4.28; H22 1.87 -1.62 4.24; H23 1.00 -2.90 5.11; H24 0.11 -1.49 4.52; C25 1.90 -3.83 2.74; H26 2.08 -4.45 3.64; H27 1.67 -4.60 1.95; H28 2.82 -3.27 2.52; N29 0.54 -1.92 1.84; C30 3.70 -0.28 2.86; H31 4.79 -0.07 2.81; H32 3.54 -1.28 2.40; H33 3.43 -0.35 3.94; N34 2.90 0.72 2.17; C35 2.97 1.99 2.90; H36 2.17 2.66 2.54; H37 2.84 1.84 3.99; H38 3.94 2.49 2.74; C39 0.41 1.43 4.75; H40 0.99 0.51 4.90; H41 -0.44 1.44 5.48; H42 1.06 2.29 5.02; N43 -0.07 1.56 3.38; C44 -0.63 2.88 3.20; H45 -1.34 3.15 4.02; H46 0.16 3.66 3.19; H47 -1.20 2.95 2.25; Mo(s) -1.22 -1.66 0.20; Mo(s) -2.18 0.87 0.08; Mo(s) 1.50 -1.75 0.00; Mo(s) 0.59 0.96 -0.09; Mo(s) -4.00 -1.75 -0.05; Mo(s) 2.42 -4.32 -0.03; Mo(s) 3.27 0.88 0.10; H(l) 5.89 2.32 3.01; H(l) 0.75 5.86 3.00"}}, "notes": ["In RPBE the reactant lies above the free molecule at this structure, so barriers and rates from that state mean little there."], "doubts": ["Some of these results are doubtful; see the notes after them."], "notes_on_the_results": {"doubts": ["In rev-vdW-DF2 1 of 3 starts of Mo((CH3)3CN)2(N(CH3)2)2* didn't stay as they were. The lowest of those became Mo((CH3)3CN)2(N(CH3)2)* + N(CH3)2*, 0.20 eV above the given state, which may be short-lived."]}, "run_times": ["a search for a fragment's layers with the learned potential PET-MAD (226 atoms): 4,236 s on 16 vCPUs (AMD EPYC).", "anneals by molecular dynamics, and relaxations with a learned potential, and not DFT (128 atoms): 125 s on one shared H100.", "relaxations with a learned potential, and not DFT (128 atoms): 2 s on one shared H100.", "rev-vdW-DF2 relaxation of a slab in our DFT code, 4 runs (128 atoms): 270 to 536 s each on 16 vCPUs (AMD EPYC).", "rev-vdW-DF2 single point on a slab in our DFT code, with a search for lower electronic states, 2 runs (128 atoms): 205 to 520 s each on 16 vCPUs (AMD EPYC, Intel Xeon).", "a search for a fragment's poses with the learned potential PET-MAD (147 atoms): 1,526 s on 16 vCPUs (AMD EPYC).", "a search for a step's saddles with the learned potential PET-MAD, 2 runs (147 to 175 atoms): 1,237 to 2,544 s each on 16 vCPUs (AMD EPYC).", "a search for a fragment's poses among spectators with the learned potential PET-MAD (175 atoms): 2,933 s on 16 vCPUs (AMD EPYC).", "rev-vdW-DF2 search for a saddle and its ends in our DFT code, with the learned potential PET-MAD choosing the steps (175 atoms): 3,520 s on 16 vCPUs (Intel Xeon).", "r²SCAN+rVV10 single point on a slab in our DFT code, with a search for lower electronic states, 2 runs (128 to 175 atoms): 260 to 397 s each on 16 vCPUs (AMD EPYC).", "optB88-vdW single point on a slab in our DFT code, with a search for lower electronic states, 2 runs (128 to 175 atoms): 129 to 170 s each on 16 vCPUs (AMD EPYC).", "RPBE single point on a slab in our DFT code, with a search for lower electronic states, 2 runs (128 to 175 atoms): 81 to 383 s each on 16 vCPUs (AMD EPYC, Intel Xeon).", "a run of our DFT code that needed more memory (175 atoms): 449 s on 16 vCPUs (Intel Xeon).", "rev-vdW-DF2 single point on a slab in our DFT code, with a search for lower electronic states (175 atoms): 1,585 s on 32 vCPUs (Intel Xeon).", "rev-vdW-DF2 force constants of an adsorbate by finite differences in our DFT code, 8 runs (175 atoms): 1,241 to 5,368 s each on 16 vCPUs (AMD EPYC, Intel Xeon)."]}